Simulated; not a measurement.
{"formula": "Cu3VTe2S2", "space_group": "Cmm2", "property": "Raman spectrum", "method": {"name": "harmonic modes at Γ, from force constants, Born charges and Raman tensors by perturbation theory in r²SCAN, with Placzek's formula for a powder's areas at 532 nm and 300 K, off resonance", "program": "The DFT code, with our own scripts for the modes, their symmetries and their areas", "known_error": "In our tests on 40 insulators, half of 110 measured Raman lines were met within 1.4%, and nine in ten within 7%; the line of largest area was the one that is measured strongest in 8 of 10 crystals (whose spectra we took from memory), and no efficiency was set against a measured one."}, "notes": ["Strongest means of largest area. Widths aren't calculated, and a narrow line may stand taller.", "Only a few kinds of bond are examined in naming a mode's motion, so it may also stretch others.", "Copper's filled 3d levels lie too high in r²SCAN, which often makes the gap far too narrow, so the electrons' response may be several times too large.", "Stability away from Γ wasn't calculated.", "The values leave out spin–orbit coupling.", "The remaining notes are on the crystal's structure and ground state.", "r²SCAN puts Cu's and Ag's filled d levels too high, so such a compound's gap is typically 0.6 to 1.1 eV too narrow, and can close."], "caution": "Some of these results are doubtful; see the notes after them.", "structure": {"cell": {"a": 7.799, "b": 8.202, "c": 5.62}, "sites": [["Cu", "2a", 0, 0, 0], ["Cu", "4c", 0.25, 0.25, 0.4624], ["V", "2a", 0, 0, 0.4808], ["Te", "4d", 0.2679, 0, 0.7401], ["S", "4e", 0, 0.2193, 0.2539]], "relaxed_in": "r²SCAN", "starting_structure": "a calculated one, made by putting other elements into a structure from the Materials Project or the Crystallography Open Database and relaxing it with the learned potential PET-OMat"}, "values": {"lines_allowed_by_symmetry": 21, "strongest_line_cm-1": 253, "strongest_line_percent_of_area": 30, "strongest_line_efficiency_1e-9_per_cm_per_sr": 6300, "total_efficiency_1e-9_per_cm_per_sr": 21000, "lines": [{"frequency_cm-1": 71, "symmetry": "B1", "area_percent_of_strongest": "<1", "kinetic_energy_and_motion": "Te 51%, Cu 45%"}, {"frequency_cm-1": 76, "symmetry": "A2", "area_percent_of_strongest": 11, "kinetic_energy_and_motion": "Cu 49%, Te 47%"}, {"frequency_cm-1": 85, "symmetry": "B2", "area_percent_of_strongest": "<1", "kinetic_energy_and_motion": "Cu 73%"}, {"frequency_cm-1": 128, "symmetry": "B1", "area_percent_of_strongest": 1, "kinetic_energy_and_motion": "Cu 55%, Te 37%"}, {"frequency_cm-1": 135, "symmetry": "A1", "area_percent_of_strongest": 92, "kinetic_energy_and_motion": "Te 69%, Cu 26%"}, {"frequency_cm-1": 153, "symmetry": "B1", "area_percent_of_strongest": 6, "kinetic_energy_and_motion": "Cu 71%, Te 21%"}, {"frequency_cm-1": 156, "symmetry": "B2", "area_percent_of_strongest": "<1", "kinetic_energy_and_motion": "Cu 90%"}, {"frequency_cm-1": 157, "symmetry": "A2", "area_percent_of_strongest": 13, "kinetic_energy_and_motion": "Te 53%, Cu 46%"}, {"frequency_cm-1": 158, "symmetry": "A1", "area_percent_of_strongest": 35, "kinetic_energy_and_motion": "Cu 72%, Te 16%"}, {"frequency_cm-1": 167, "symmetry": "B2", "area_percent_of_strongest": 4, "kinetic_energy_and_motion": "Cu 46%, Te 36%"}, {"frequency_cm-1": 173, "symmetry": "A1", "area_percent_of_strongest": 10, "kinetic_energy_and_motion": "Cu 51%, Te 45%"}, {"frequency_cm-1": 174, "symmetry": "B2", "area_percent_of_strongest": 9, "kinetic_energy_and_motion": "Cu 37%, V 33%, S 29%"}, {"frequency_cm-1": 181, "symmetry": "B1", "area_percent_of_strongest": 1, "kinetic_energy_and_motion": "Cu 67%, Te 31%"}, {"frequency_cm-1": 253, "symmetry": "A1", "area_percent_of_strongest": 100, "kinetic_energy_and_motion": "S 35%, V 32%, Te 22%"}, {"frequency_cm-1": 271, "symmetry": "B2", "area_percent_of_strongest": "<1", "kinetic_energy_and_motion": "S 82%, Cu 18%; stretches Cu–S"}, {"frequency_cm-1": 276, "symmetry": "B1", "area_percent_of_strongest": "<1", "kinetic_energy_and_motion": "S 57%, Cu 25%; stretches Cu–S"}, {"frequency_cm-1": 284, "symmetry": "A2", "area_percent_of_strongest": 12, "kinetic_energy_and_motion": "S 94%; stretches Cu–S"}, {"frequency_cm-1": 300, "symmetry": "A1", "area_percent_of_strongest": 23, "kinetic_energy_and_motion": "S 86%; stretches Cu–S"}, {"frequency_cm-1": 327, "symmetry": "B1", "area_percent_of_strongest": 2, "kinetic_energy_and_motion": "V 68%, S 19%"}, {"frequency_cm-1": 418, "symmetry": "A1", "area_percent_of_strongest": 16, "kinetic_energy_and_motion": "S 60%, V 38%; stretches V–S"}, {"frequency_cm-1": 433, "symmetry": "B2", "area_percent_of_strongest": 1, "kinetic_energy_and_motion": "S 52%, V 47%; stretches V–S"}], "optical_modes_by_where_symmetry_allows_them": {"Raman": "3A2", "Raman and infrared": "6A1 + 6B1 + 6B2"}, "mean_electronic_permittivity": 8.73}, "ground_state": {"method": "r²SCAN", "program": "dft", "energy_above_hull_meV_per_atom": 5, "magnetic_order": "none"}, "notes_on_the_results": {"notes": ["The line at 135 cm⁻¹ is 92% as strong as the strongest, so a small error could make them change places.", "In the vibration at 253 cm⁻¹, with the largest move of an atom taken as 0.1 Å, the first-order changes of length include +0.02 Å for V–S (2.21 Å long), −0.06 to +0.04 Å for Cu–S (2.29 to 2.30 Å long), +0.09 Å for V–Te (2.55 Å long) and +0.01 to +0.04 Å for Cu–Te (2.55 to 2.58 Å long, and changing most at 2.55).", "For the three strongest lines, the sites with at least 15% of the kinetic energy are: S (35%), V (32%) and Te (22%) in the A1 line at 253 cm⁻¹; Te (69%) and Cu1 (20%) in the A1 line at 135 cm⁻¹; Cu2 (59%) and Te (16%) in the A1 line at 158 cm⁻¹. An element's sites are numbered in the structure's order.", "With a least direct gap of only 1.10 eV in r²SCAN, the Raman strengths are rough, and in our test a gap of 1.2 eV gave ZnO the wrong strongest line. They grow fast as a gap narrows, so any error in the gap shows in them, and a laser of 2.33 eV that is near the real gap, or above it, gives other strengths, by resonance.", "Polar modes are given at their transverse frequencies, with only the Raman area that is scattered within about 15 cm⁻¹ of those. Their longitudinal and oblique waves scatter at other frequencies, up to 439 cm⁻¹, and are left out of the lines, the total and the shares."]}, "run_times": {"this_property": ["r²SCAN DFPT Γ-point phonons, permittivity and Born charges with their ground state (8 atoms, 128 k-points, further k-points of its own for the field's response): 38 s on 16 vCPUs (AMD EPYC).", "r²SCAN DFPT Raman tensors and χ⁽²⁾ with their ground state (8 atoms, 4×4×4 k-mesh, 6×6×6 k-mesh for the density and further k-points of its own for the field's response): 83 s on 16 vCPUs (AMD EPYC).", "Together these used 32 vCPU-minutes."]}}